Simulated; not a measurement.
{"film": "amorphous In–Ga oxide (In:Ga = 3:1)", "defect": "one added H", "series": "Added H atoms in amorphous In–Ga oxide (In:Ga = 3:1), from site to site", "method": "Plane-wave PAW DFT in our DFT code, at the one k-point (¼, ¼, ¼) and at the film's own fixed lattice. r²SCAN found the structures, with the middle of a smooth cutoff at 330 eV in the searches and then at 540 eV. HSE06, DD-PBE0 and HISS are single points at those structures, at 510 eV. DD-PBE0 has 1/ε∞ = 0.255 of exact exchange, by the film's calculated ε∞, and HISS is a double range-separated hybrid. An even number of electrons was relaxed without spin, and then tested for a lower magnetic state in r²SCAN, but in the hybrids only at saddles with a narrow gap. \"HSE06, relaxed\" is no single point, but has each structure converged again in HSE06. At each charge DFT relaxed starting structures about the site, and for a full shell that stayed there a learned potential proposed more. The lowest form at the site was taken, which needn't be the lowest in the cell. Where hops were searched, it then settled, step by step, into any lower minimum that it reaches with its electrons kept, either over less than 0.2 eV or, if that minimum is no hop away, by a way no higher than its lowest hop. Values are for the settled form unless they say otherwise. H was searched throughout one sphere, of radius 3.5 Å about an O, so its forms lie at different places. At +1 it's a hydroxyl. At −1 it was searched as H⁻ on metal, and separately as a hydroxyl beside two electrons that metals trap within 4.2 Å of the H, and a level takes the lower of those in each method unless it says otherwise. That second search mostly began by drawing two metals together as the O between them made way. It had no learned potential, hops or settling, so how fast its form arises is unknown, and charge 0 wasn't started from it. A formation energy has the Fermi level at the conduction edge, counts O from ½O₂ and H from ½H₂ at rest, and has Kumagai and Oba's correction for a charge's images. A level (q/q′) is the Fermi level at which those charges tie. Levels are counted from the same method's conduction edge in the perfect cell, with its atoms at rest, so a negative one is in the gap and a positive one in the band. That edge is at Γ, from a 2×2×2 mesh. Electrons that spread over more than a quarter of the atoms are the band's, and give no value. Atoms' shares and charges, lengths and harmonic wavenumbers are r²SCAN's. A free energy adds the ideal gas and three modes for each atom that comes or goes, and no other change in the film's vibrations or edges. To see whether the glass itself had relaxed, each full shell's form was undone, with any missing O put back in the best of up to 25 holes. A form one hop away wasn't, and may include such a gain. It's the end of one of the lowest few hops, and others may end lower. In, Ga and Zn count as bonded to O within 2.65, 2.35 and 2.5 Å, and to H within 2.45, 2.2 and 2.25. A bond to O is broken or made if it passes that by 0.15 Å on both sides. Coordinates are in Å from the O, the vacant site, the H or the middle of two H.", "film's_making": "The film is modelled by 8 cubic, periodic and stoichiometric cells of 180 atoms, with no surface and no hydrogen of their own. A learned potential cooled each from a melt, at 10 K/ps from 1,900 to 700 K, at no pressure. r²SCAN relaxed the cells to zero pressure, though a cube keeps a shear stress of about 1 GPa, and aged them: it put a vacancy (neutral, and +2) or a proton at each O, or a hydride beside each metal atom, relaxed, undid that and relaxed again, and kept any form that was over 0.04 eV lower with no O–O or metal–metal bond. A wider search can still find lower ones. A sputtered or ALD film isn't made so, and its structure may differ.", "known_errors": "At 34 sites r²SCAN's search was repeated with twice the effort and another seed. Of their 60 forms, 49 kept their energy within 0.05 eV. Seven came out lower, by up to 0.4 eV (about 30% of r²SCAN's gap), and four higher, by up to 0.75. Forms in five compositions were relaxed again in cells eight times as large, in r²SCAN at the lower cutoff and with no new search. Some bare vacancies then gave their electrons to the band, and fell by 0.4 to 1.5 eV (30% of r²SCAN's gap or more), so the small cell can hold forms that a film wouldn't. They were all three neutral ones whose filled level lay within 0.3 eV of the conduction edge, three of 13 from there to 0.7, and seven of nine at +1 within 0.6, but none of 13 deeper forms. With electrons kept at the defect, 39 levels moved by 0.05 eV (root mean square; 4% of that gap), and 81 formation energies by 0.06, but 20 others, in which more than five atoms move over 0.5 Å, by 0.18 (15%). At the same structures, 16 r²SCAN levels differed in VASP by 0.04 eV, and 40 formation energies by 0.07 (root mean squares; 3 and 5% of the gap). From each method's conduction edge, 29 levels lay on average 0.57 eV higher in r²SCAN than in the RPA with G₀W₀'s edge, and 0.40 higher in HSE06 (19 and 14% of G₀W₀'s gap). DD-PBE0's and HISS's differed from the RPA's by 2 and 5% of it (root mean squares), though their gaps are 17% wider. Those tests were made before the hydroxyl was searched at −1. With about twice the starts its energy stayed within 0.05 eV at 17 of 24 sites, fell at six, by up to 0.3 eV (about 25% of r²SCAN's gap), and rose at one, by 0.4. A site then also starts from the whole cell's other minima, which lowered about one in eight, by a median of 0.3 eV and up to 1.2. Others may be missed by as much. In cells eight times as large, 20 forms with two electrons trapped beside one H were relaxed again too. Five of the nine whose filled level lay over r²SCAN's conduction edge or within 0.3 eV of it gave them to the band, but none of 11 deeper ones. With their electrons kept, their levels moved by 0.05 eV (root mean square; 3% of r²SCAN's gap). With the hydroxyl, 13 r²SCAN levels differed in VASP by 0.02 eV (2% of the gap), and 11 lay on average 0.57 eV over the RPA's, HSE06's 0.36 over, DD-PBE0's 0.04 under and HISS's 0.06 over (19, 12, 1 and 2% of G₀W₀'s gap). The correction for images puts its whole charge at the H, which by a model of two point charges lowers its level by about 0.02 eV.", "lab_check": "We found no measured thermodynamic level or formation energy of this defect in an amorphous film, so those and their trends with composition are unchecked. r²SCAN and HSE06 make H a shallow donor in crystalline ZnO, In₂O₃ and β-Ga₂O₃, as H or muonium is observed to be, while DD-PBE0 and HISS put its (+1/−1) level 0.3 eV under β-Ga₂O₃'s conduction edge. In dense amorphous InGaZnO₄ each method makes the lowest H⁺ stabler than the lowest H⁻ up to the conduction edge, in all eight cells, and in HSE06 no neutral atom was stable at any of 58 sites, as measured carriers and muons imply. A hydroxyl beside two trapped electrons, which was searched after that check, is stabler than the cell's lowest H⁺ at the edge in one of them in DD-PBE0 and HISS, and in none in r²SCAN or HSE06. With no bar set, H⁻'s filled level there (at the 50 or so sites where it stood out from the valence band) was on average 27% shallower in HSE06 than a measured state that grows with H but may be OH's, and 3 to 6% deeper in HISS and DD-PBE0. Five of hydrogen's harmonic wavenumbers in crystalline ZnO and In₂O₃ were 5.3% from measured ones in r²SCAN (root mean square, with the stretches' anharmonicity taken out), which just misses our bar of 5%. HSE06's gap of amorphous InGaZnO₄ is 21% under measured ones, and DD-PBE0's and HISS's are 8 to 9% over.", "cell": {"atoms": "In54 Ga18 O108", "side_Å": 13.25, "film's_density_g/cm³": 6.51}, "site": "cell 8, site 134, an O that was chosen at random, apart from its cell's others", "cell's_gap_eV": {"r²SCAN": 1.32, "HSE06": 2.29, "DD-PBE0": 3.03, "HISS": 3.22, "HSE06, relaxed": 2.32}, "calculated_static_permittivity_in_the_correction": 15.0, "charges": [{"charge": "+1", "starting_structures": "53, of which 9 went to another place or bonding", "hydrogen_is": "a hydroxyl", "hydrogen": [{"nearest_O_Å": 0.972, "next_O_Å": 2.05, "between_those_O_Å": 2.68, "nearest_O's_metals": "In at 2.19 Å (5 O), In at 2.21 Å (6 O)", "Bader_charge_e": 0.58}], "from_the_chosen_site_Å": 2.97, "film's_change": {"furthest_move": "Ga by 0.97 Å", "move_over_0.5_Å": "1 Ga and 3 O", "bonds_broken": "3 In–O and 2 Ga–O", "bonds_made": "2 In–O and 1 Ga–O"}, "atoms_within_3.5_Å_xyz": "H 0.00 0.00 0.00; O 0.69 0.68 -0.07; O 0.34 -1.72 1.05; O -0.44 -1.39 -1.87; In 2.15 -0.69 0.87; In -0.21 2.44 0.86; Ga -2.12 -0.68 -1.67; In 1.33 -0.35 -2.48; O -2.71 -0.94 0.03; O 2.20 -1.71 -1.10; In -1.23 -1.51 2.34; O -2.25 2.02 0.46; In 0.23 -3.04 -0.51; O -0.99 0.41 2.99; O 0.04 3.22 -1.15", "H's_wavenumbers_cm⁻¹": [3621, 957, 725], "formation_energy_eV": {"r²SCAN": -1.27, "HSE06": -1.26, "DD-PBE0": -0.95, "HISS": -1.06, "HSE06, relaxed": -1.22}, "of_which_the_images'_correction_in_r²SCAN_eV": 0.07, "to_add_for_a_free_energy_eV": {"for its H, against 0.05 bar of H₂": {"100 °C": 0.45}}}, {"charge": "0", "searched_without": "any start from the hydroxyl beside trapped electrons, which with one electron may be a form too, and the lowest", "starting_structures": "2, of which 2 gave electrons to the conduction band", "no_form": "r²SCAN found none here, and the hybrids weren't tried."}, {"charge": "−1", "searched_as": "H⁻ on metal", "starting_structures": "45, of which 6 went to another place or bonding and 16 gave electrons to the conduction band", "hydrogen_is": "H on metal", "hydrogen": [{"nearest_O_Å": 2.539, "its_metals": "In at 1.80 Å (4 O), In at 2.04 Å (5 O)", "Bader_charge_e": -0.38}], "from_the_chosen_site_Å": 2.39, "film's_change": {"furthest_move": "O by 1.36 Å", "move_over_0.5_Å": "2 O and 2 In", "bonds_broken": "3 In–O", "bonds_made": "2 In–O"}, "atoms_within_3.5_Å_xyz": "H 0.00 0.00 0.00; In -0.07 0.25 1.78; In 1.51 -1.29 -0.48; O 2.12 -0.32 1.35; O 0.12 0.68 -2.46; O -2.27 1.06 -0.49; O -1.54 -1.93 -1.21; O -2.08 -0.81 1.84; O 0.51 -2.72 0.85; Ga -1.53 1.31 -2.11; O 1.57 2.60 -0.53; In -2.99 -0.89 -0.06; O 2.88 0.22 -1.47; In 2.94 1.39 0.49; O -0.21 2.18 2.56", "H's_wavenumbers_cm⁻¹": [1472, 1009, 595], "highest_filled_Kohn–Sham_level_with_over_8%_on_H,_where_near_or_over_the_valence_edge_eV": {"r²SCAN": -1.17, "HSE06": -2.04, "DD-PBE0": -2.77, "HISS": -2.89, "HSE06, relaxed": -2.09}, "formation_energy_eV": {"r²SCAN": 1.83, "HSE06": 1.67, "DD-PBE0": 1.35, "HISS": 1.31, "HSE06, relaxed": 1.64}, "of_which_the_images'_correction_in_r²SCAN_eV": 0.1, "to_add_for_a_free_energy_eV": {"for its H, against 0.05 bar of H₂": {"100 °C": 0.31}}}, {"charge": "−1", "searched_as": "a hydroxyl beside two trapped electrons", "starting_structures": "97, of which 57 gave electrons to the conduction band, 8 trapped their charge elsewhere in the film and 3 went to another place or bonding, but the structure given came from a search of the whole cell, whose runs are in that one's record", "hydrogen_is": "a hydroxyl", "hydrogen": [{"nearest_O_Å": 0.99, "next_O_Å": 1.7, "between_those_O_Å": 2.68, "nearest_O's_metals": "In at 2.08 Å (5 O), In at 2.24 Å (6 O)", "Bader_charge_e": 0.62}], "trapped_electrons": {"of_the_highest_filled_level": "In with 3 O has 28% (and gains 0.86 e), In with 5 O has 8% (and gains 0.18 e)", "closest_of_those_metals": "In–In at 2.80 Å, against 3.70 in the perfect film"}, "from_the_chosen_site_Å": 3.41, "film's_change": {"furthest_move": "In by 2.29 Å", "move_over_0.5_Å": "2 In and 1 O", "bonds_broken": "4 In–O and 1 Ga–O", "bonds_made": "3 In–O and 1 Ga–O"}, "atoms_within_3.5_Å_xyz": "H 0.00 0.00 0.00; O 0.11 0.80 -0.57; O -0.41 -1.43 0.83; In -0.24 2.50 0.57; In 0.79 -0.21 -2.46; O -1.01 -1.37 -2.06; O 1.67 -1.88 -1.54; In -0.24 -2.90 -0.68; In -2.16 -0.96 1.83; Ga -2.64 -0.60 -1.79; In 0.95 -2.09 2.30; O 3.09 1.17 0.55; O -1.49 0.62 2.98; O -3.31 -0.89 -0.11; O -2.37 2.41 0.90", "H's_wavenumbers_cm⁻¹": [3209, 1224, 774], "trapped_electrons'_Kohn–Sham_level_eV": {"r²SCAN": -0.03, "HSE06": -0.48, "DD-PBE0": -1.15, "HISS": -0.91, "HSE06, relaxed": -0.61}, "formation_energy_eV": {"r²SCAN": 0.36, "HSE06": 0.05, "DD-PBE0": -0.26, "HISS": -0.28, "HSE06, relaxed": 0.0}, "of_which_the_images'_correction_in_r²SCAN_eV": 0.05, "to_add_for_a_free_energy_eV": {"for its H, against 0.05 bar of H₂": {"100 °C": 0.44}}}], "level_(+1/−1)_from_the_conduction_edge_eV": {"r²SCAN": 0.82, "HSE06": 0.66, "DD-PBE0": 0.35, "HISS": 0.39, "HSE06, relaxed": 0.61}, "that_level_with_each_form_at_−1_eV": {"searched as H⁻ on metal": {"r²SCAN": 1.55, "HSE06": 1.47, "DD-PBE0": 1.15, "HISS": 1.19, "HSE06, relaxed": 1.43}, "searched as a hydroxyl beside two trapped electrons": {"r²SCAN": 0.82, "HSE06": 0.66, "DD-PBE0": 0.35, "HISS": 0.39, "HSE06, relaxed": 0.61}}, "stable_charge_at_the_conduction_edge,_before_any_hop": {"r²SCAN": "+1", "HSE06": "+1", "DD-PBE0": "+1", "HISS": "+1", "HSE06, relaxed": "+1"}, "those_methods_agree_on_it": true, "notes": ["At charge +1, the film doesn't go back once the defect is undone, but in r²SCAN stays 0.14 eV over where it began.", "In the second form at −1, in r²SCAN, the highest filled level lies over the conduction edge or within 0.3 eV of it, so in a larger cell the band may take its electrons.", "In the second form at −1, the film doesn't go back once the defect is undone, but in r²SCAN stays 1.62 eV over where it began."], "note_on_the_runs": "A run of rough relaxations has up to four, with the time of all and the steps of the longest.", "run_times": ["rough r²SCAN relaxations of a search, in our DFT code, 29 runs (180 to 181 atoms): 46 to 687 s each on 8 vCPUs (AMD EPYC, Intel Xeon).", "relaxations with a learned potential, and not DFT, 2 runs (181 atoms): 5 to 6 s each on one shared H100.", "rough r²SCAN relaxations of a search, in our DFT code, 30 runs (180 to 181 atoms): 98 to 2,949 s each on 4 vCPUs (AMD EPYC, Intel Xeon).", "r²SCAN relaxation and single point, in our DFT code, 6 runs (180 to 181 atoms): 178 to 624 s each on 8 vCPUs (AMD EPYC, Intel Xeon).", "single points in HSE06, DD-PBE0, HISS, with the search for lower states, in our DFT code (181 atoms): 912 s on 16 vCPUs (AMD EPYC).", "HSE06 relaxation and single point, in our DFT code, 4 runs (180 to 181 atoms): 24 to 34 s each on one H100.", "r²SCAN force constants by finite differences, in our DFT code, 3 runs (181 atoms): 340 to 441 s each on 8 vCPUs (AMD EPYC, Intel Xeon).", "single points in HSE06, DD-PBE0, HISS, with the search for lower states, in our DFT code, 3 runs (180 to 181 atoms): 45 to 55 s each on one H100.", "the molecule H₂ in each method, in our DFT code (2 atoms): 44 s on one H200.", "single points in r²SCAN, HSE06, DD-PBE0, HISS, with the search for lower states, in our DFT code (180 atoms): 147 s on one H100.", "single points in HSE06, with the search for lower states, in our DFT code (180 atoms): 44 s on one H100."]}